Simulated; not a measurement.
{"formula": "CuMgZnF6", "space_group": "P4_2nm", "property": "magnetic ground state among collinear orders", "method": {"name": "r²SCAN+U (U = 3 eV on Cu)", "program": "dft", "known_error": "It can choose the wrong order, or give one to a crystal that really has none, and on three antiferromagnets of divalent Cu in our tests, r²SCAN with a U made the strongest coupling 1.3 to 1.9 times the measured one. Its competing phases and elements may have used one too. Put on one zero, their energies agreed within 0.13 meV per atom in nine of ten, but about one magnetic run in fifty ended in another state."}, "notes": ["The moments are spins alone, and a site's is that within a sphere whose radius is about 0.4 of its atom's shortest bond.", "A label such as F2 counts that element's sites, in the structure's order.", "In our tests on five chlorides and bromides, the gap in r²SCAN with a U was up to 1.5 eV too narrow. We have tested no fluoride, whose gap may be several eV too narrow."], "caution": "Some of these results are doubtful; see the notes after them.", "structure": {"cell": {"a": 4.606, "c": 9.474}, "sites": [["Cu", "2a", 0, 0, 0], ["Mg", "2a", 0, 0, 0.3332], ["Zn", "2a", 0, 0, 0.6688], ["F", "4c", 0.1976, 0.1976, 0.1723], ["F", "4c", 0.2036, 0.2036, 0.4973], ["F", "4c", 0.2021, 0.2021, 0.8323]], "relaxed_in": "r²SCAN+U (U = 3 eV on Cu)", "starting_structure": "a calculated one from the Alexandria database"}, "values": {"magnetic_order": "antiferromagnetic", "kind_of_order_is_decided_in_this_method": true, "net_moment_μB_per_formula_unit": 0.0, "site_moments_μB": {"Cu": [0.83, -0.83], "F2": [0.04, -0.04]}, "list_of_orders": [{"order": "the ground state's order (spins opposed in half of the Cu–Cu pairs at 4.61 Å and half at 5.75 Å)", "energy_meV_per_magnetic_atom": -1.1}, {"order": "spins opposed in all of the Cu–Cu pairs at 4.61 Å and half at 5.75 Å", "energy_meV_per_magnetic_atom": 0.0}, {"order": "parallel spins", "energy_meV_per_magnetic_atom": 0}, {"order": "spins opposed in none of the Cu–Cu pairs at 4.61 Å and half at 5.75 Å", "energy_meV_per_magnetic_atom": 0.0}]}, "ground_state": {"method": "r²SCAN+U", "program": "dft", "energy_above_hull_meV_per_atom": 15}, "notes_on_the_results": {"notes": ["By their coarse meshes of k-points, the list's energies can be several meV off.", "Spins are opposed in half of the Cu–Cu pairs at 4.61 Å and in half at 5.75 Å. The spins form (100) layers 2.3 Å apart, two up and two down.", "This is the lowest state found from eight collinear starts. The list's distances and energies, per Cu, are from rougher runs with fewer k-points, on the structure relaxed from parallel spins. With the full k-points, and relaxed only where that promised a gain, this state lies 1.1 meV per Cu below parallel spins. Relaxing this order promised next to no gain, so its structure is the one to which the parallel start relaxed. The list leaves out further states, from 0.0 up.", "The electrons with a U may settle in several states, and this is the lowest that a search found in this cell."]}}